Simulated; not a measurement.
{"formula": "LaY2Sc2", "space_group": "P4/mbm", "property": "electric field gradients and quadrupole couplings", "method": {"name": "r²SCAN", "program": "dft", "known_error": "In our tests on 74 crystals, 83 quadrupole couplings of various elements lay typically 10% from the measured ones, and within 25% four times in five, though small ones can be far off."}, "notes": ["The gradients are for atoms at rest. Vzz is the tensor's principal value of largest size. A coupling is the size of eQVzz/h, for the isotope's tabulated quadrupole moment Q (Stone, IAEA, INDC(NDS)-0833, 2021)."], "caution": "Some of these results are doubtful; see the notes after them.", "structure": {"cell": {"a": 9.223, "c": 3.655}, "sites": [["La", "2a", 0, 0, 0], ["Y", "4g", 0.1284, 0.6284, 0], ["Sc", "4h", 0.332, 0.832, 0.5]], "relaxed_in": "r²SCAN", "starting_structure": "a calculated one from the Alexandria database"}, "values": {"sites": {"La": {"Vzz_1e21_V_per_m2": 9.45, "asymmetry": 0.0, "isotope": "139La", "quadrupole_coupling_size_MHz": 47.1, "highest_NQR_line_MHz": 10.1}, "Y": {"Vzz_1e21_V_per_m2": -2.19, "asymmetry": 0.08}, "Sc": {"Vzz_1e21_V_per_m2": -2.34, "asymmetry": 0.87, "Vzz_axis": "along c", "isotope": "45Sc", "quadrupole_coupling_size_MHz": 12.4, "highest_NQR_line_MHz": 2.45}}}, "ground_state": {"method": "r²SCAN", "program": "dft", "energy_above_hull_meV_per_atom": 109, "magnetic_order": "none"}, "notes_on_the_results": {"notes": ["At La and Y, a coarser mesh of k-points may change the gradient by up to a quarter, or by 0.04 × 10²¹ V/m² where it is small.", "Where the asymmetry is near 1, Vzz's sign and axis say little."]}, "run_times": {"this_property": ["r²SCAN single point with electric field gradients, 2 runs (10 atoms): 15 s (600 k-points) and 24 s (1,274 k-points) on 16 vCPUs (Intel Xeon)."]}}